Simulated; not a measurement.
{"what": "Modifying a surface, as before an etch: added H, on bare Rh(100)", "coverage": "1 H atom in the cell, which is 0.9 per nm², or 1/16 for each (1×1) cell of the unreconstructed face", "series": "The coverage changes, through 1, 4, 8, 12, 16, 24 and 32 in the cell.", "method": "Plane-wave PAW DFT in our DFT code, with a smooth cutoff centred on 570 eV, a Γ-centred 3×3 mesh, a dipole correction, and Gaussian smearing of 0.2 eV, extrapolated to zero. Slabs and gases were relaxed in r²SCAN+rVV10. RPBE and rev-vdW-DF2 are single points on the r²SCAN+rVV10 structures and lattice, and of those only rev-vdW-DF2 has dispersion. The cell keeps the untreated lattice, so a modified layer can be strained. Energies have no zero-point, thermal or spin–orbit terms, and none is a barrier. Each slab's energy had a search for lower electronic states, spin-polarised ones included. Each gas is the lowest of a few shapes, in each functional's own lowest spin, which needn't be the measured ground state.", "starting_surface": "Rh₈₀, over 114.8 Å². The slab was cut from the bulk crystal, with 5 atomic layers. The lowest 2 are held at the bulk's places.", "search": "Basin hopping with short anneals, on the learned potentials PET-MAD-XS and PET-MAD-S (1.6), which have no spin, tried 6,424 structures, with the added atoms on the surface, in its bonds and beneath it. The lowest structures with other added elements were also tried here, first on a learned potential. The surface's own atoms could move, but none was added or lost. A structure didn't count if a molecule had come off (but for a hydride that hydrogen bonds hold), if two like added atoms had bonded, if one lay among the held atoms, or if it stood over 6 Å above the starting top. DFT calculated 6 of them and relaxed 4, with PET-MAD-S choosing the optimiser's steps. DFT ranked them without spin, apart from the few that had a search for lower states. The lowest in this cell needn't be the real surface's form, nor one that it can reach.", "known_errors": "This kind's check against measurements passed for structures, and missed for energies and levels. In r²SCAN+rVV10, 25 bond lengths of adatoms on metals, Si and Ge were off by a mean 1.3% (0.03 Å), and the commonest site was right in all 30 layers, though for I on Ni(100) the lowest structure was a rebuilt one, and not the measured overlayer. It overbound H, O, Cl and I on metals by a mean 12% of the bond to the free atom (0.41 eV in 14 cases, against a mark of 8%), and by 28% in the four with a halogen. On those 14, rev-vdW-DF2 erred by 12% and RPBE by 5%. They take the lowest calculated coverage, which can be below the measured one. In r²SCAN+rVV10, eight changes of a work function, ionisation energy or electron affinity were off by a mean 38% (0.51 eV, against a mark of 25%), and 11 of 12 measured signs were right. The largest error was 87% (2.6 eV), for O on diamond, where the search found a rebuilt layer that the real surface needn't have. Against nine measured enthalpies of reactions among main-group gases, the bare electronic energies were off by a mean 2% (0.16 eV) in r²SCAN+rVV10, 8% in RPBE, 5% in rev-vdW-DF2 and 2% in HSE06. Against four of tungsten's fluorides, which also lack spin–orbit coupling, r²SCAN+rVV10 overbound by a mean 7% (0.9 eV). Removal energies haven't been checked against measurements, and aren't etch rates. They can jump by several eV between coverages, with how well the hole heals. Of about 1,600 whose remaining atoms another calculation also reached, a fifth were over 10% lower with the rest in its lowest known form. RPBE's removal energies can be far below the others'. In one test each on Si, TiN and HfO₂, relaxing the slabs in RPBE at its own volume raised them by 1, 5 and 19% (up to 0.65 eV), which closed under a fifth of that difference. A second search, twice as hard and from another seed, ended over 0.05 eV a cell above or below the first in 3 of 78 plain overlayers, and in 33 of 76 rebuilt layers. Those 33 differed by a median 3% of the mean reaction energy (0.04 eV), and four by over 10%. On the same structures and one k-point, VASP differed from our DFT code by a mean 0.7% in both 173 reaction energies (0.01 eV) and 100 removal energies (0.03 eV).", "doubts": ["Some of these results are doubtful; see the notes after them."], "lowest_structure_in_r²SCAN+rVV10": "The added atoms lie on the surface, and break none of its back bonds.", "reaction_energies_eV (negative is downhill)": [{"reaction": "1/2 H₂(g) → H(surface)", "mean_from_the_starting_surface": {"r²SCAN+rVV10": -0.64, "RPBE": -0.34, "rev-vdW-DF2": -0.51}, "methods_on_its_sign": "they agree"}, {"reaction": "H(g) → H(surface)", "mean_from_the_starting_surface": {"r²SCAN+rVV10": -2.98, "RPBE": -2.63, "rev-vdW-DF2": -2.94}, "methods_on_its_sign": "they agree"}], "taking_off_an_atom": {"about": "The energy to take one atom of the surface into the gas, alone or with ligands from within 5 Å. PET-MAD-S ranked up to 12 unlike atoms that have enough within that reach, mostly with only their own and the nearest others, and DFT relaxed what the easiest of those left behind. That had no further search, so each value is an upper bound on its reaction's energy in this cell. A lone atom was taken from a modified site. Bonds and moves are net changes, since a like atom can drop into the hole. Only these products were tried.", "from_this_surface": [{"leaves_as": "Rh(g)", "its_unpaired_electrons_in_r²SCAN+rVV10": 3, "energy_eV": {"r²SCAN+rVV10": 6.45, "RPBE": 5.46, "rev-vdW-DF2": 6.77}, "methods_on_the_sign": "they agree", "bonds_cut": {"Rh–Rh": 8, "Rh–H": 1}, "net_bonds_gained_by_the_rest": {"Rh–H": 1}, "atoms_tried": 1, "largest_move_of_the_rest_Å": 1.87, "doubts": ["Some of these results are doubtful; see the notes after them."], "notes_on_the_results": {"doubts": ["In r²SCAN+rVV10 the program warned of: unconfirmed nonmagnetic state."]}}], "from_the_starting_surface": [{"leaves_as": "Rh(g)", "its_unpaired_electrons_in_r²SCAN+rVV10": 3, "energy_eV": {"r²SCAN+rVV10": 6.48, "RPBE": 5.55, "rev-vdW-DF2": 6.83}, "methods_on_the_sign": "they agree", "bonds_cut": {"Rh–Rh": 8}, "atoms_tried": 1, "largest_move_of_the_rest_Å": 0.04, "doubts": ["Some of these results are doubtful; see the notes after them."], "notes_on_the_results": {"doubts": ["In r²SCAN+rVV10 the program warned of: unconfirmed nonmagnetic state."]}}]}, "the_modified_layer": {"about": "All in r²SCAN+rVV10, as means over each group. For the surface's own atoms, two numbers are the values before and after the modification. Bonds are judged by distance. A back bond joins two of the starting surface's atoms, other than H and terminal groups, and counts as broken once it's 25% longer or another atom has gone into it. ICOHP (more negative for a stronger covalent bond, and not a bond energy) and the bond order ICOBI come from our DFT code's own, still provisional projection, and compare only between bonds of the same elements. Bader's charges are left out where their basins are in doubt. Löwdin's depend on the projection, and show only trends.", "added_atoms": [{"atoms": "1 H, bonded to 2 Rh", "height_over_those_Å": 1.12, "Bader_charge_e": -0.18, "Löwdin_charge_e": -0.16, "H–Rh": {"length_Å": 1.752, "ICOHP_eV": -2.19, "ICOBI": 0.34}}], "lowest_and_highest_added_atom_over_the_starting_top_Å": [1.15, 1.15], "mean_distance_to_the_nearest_like_added_atom_Å": {"H": 10.71}, "the_surface's_atoms": [{"atoms": "2 Rh, bonded to 1 H of the added atoms", "rise_Å": 0.02, "Bader_charge_e": [-0.04, 0.03], "change_of_Löwdin_charge_e": 0.06, "back_bonds_an_atom": {"before": 8.0, "kept": 8.0}, "kept_back_bonds": {"to": "Rh", "length_Å": [2.65, 2.663], "ICOHP_eV": [-1.33, -1.24], "ICOBI": [0.267, 0.24]}}], "broken_back_bonds_in_the_cell": 0}, "levels_eV": {"work_function_before_and_after": {"r²SCAN+rVV10": [5.2, 5.24], "RPBE": [4.92, 4.96], "rev-vdW-DF2": [5.38, 5.41]}, "its_change": {"r²SCAN+rVV10": 0.04, "RPBE": 0.04, "rev-vdW-DF2": 0.03}}, "other_structures": {"others_that_r²SCAN+rVV10_relaxed_to_within_0.01_to_0.2_eV_a_cell": 1, "some_with_other_sites_or_bonds (which needn't be the next lowest)": [{"r²SCAN+rVV10_energy_above_this_one_eV_a_cell": 0.06, "added_atoms": "1 H bonded to 4 Rh. Broken bonds of the surface's own: 0."}, {"r²SCAN+rVV10_energy_above_this_one_eV_a_cell": 0.53, "added_atoms": "1 H bonded to 3 Rh. Broken bonds of the surface's own: 8. New ones: 2."}]}, "structure": {"about": "Relaxed in r²SCAN+rVV10, in Cartesian Å, and without its 32 deepest atoms.", "cell": [[10.714, 0.0, 0.0], [0.0, 10.714, 0.0], [0.0, 0.0, 27.0]], "added": ["H 8.04 1.34 10.66"], "others": ["Rh 6.69 1.34 9.53", "Rh 9.38 1.34 9.53", "Rh 1.34 1.34 9.51", "Rh 4.01 1.34 9.51", "Rh 1.34 6.70 9.51", "Rh 4.02 6.70 9.51", "Rh 1.34 9.38 9.51", "Rh 1.34 4.02 9.51", "Rh 4.02 9.38 9.51", "Rh 4.02 4.02 9.51", "Rh 6.70 6.70 9.51", "Rh 9.37 6.70 9.51", "Rh 6.69 4.03 9.51", "Rh 9.38 4.03 9.51", "Rh 6.69 9.36 9.51", "Rh 9.38 9.36 9.51", "Rh 8.04 10.71 7.70", "Rh 8.04 2.68 7.70", "Rh 5.36 10.71 7.70", "Rh 0.00 10.71 7.70", "Rh 0.00 2.68 7.70", "Rh 5.36 2.68 7.70", "Rh 2.68 8.04 7.70", "Rh 2.68 5.36 7.70", "Rh 2.68 0.00 7.70", "Rh 2.68 2.68 7.70", "Rh 5.36 8.04 7.70", "Rh 5.36 5.36 7.70", "Rh 10.71 5.36 7.70", "Rh 10.71 8.04 7.70", "Rh 8.04 5.36 7.69", "Rh 8.04 8.03 7.69", "Rh 6.70 1.34 5.79", "Rh 9.38 1.34 5.79", "Rh 1.34 6.70 5.79", "Rh 4.02 6.70 5.79", "Rh 6.70 4.02 5.79", "Rh 6.70 9.38 5.79", "Rh 9.37 4.02 5.79", "Rh 9.37 9.38 5.79", "Rh 4.02 1.34 5.79", "Rh 1.34 1.34 5.79", "Rh 6.70 6.70 5.78", "Rh 9.38 6.70 5.78", "Rh 1.34 9.37 5.78", "Rh 4.02 9.37 5.78", "Rh 1.34 4.02 5.78", "Rh 4.02 4.02 5.78"]}, "notes_on_the_results": {"doubts": ["In r²SCAN+rVV10 the program warned of: unconfirmed nonmagnetic state.", "Of the starting surface: In r²SCAN+rVV10 the program warned of: unconfirmed nonmagnetic state."]}, "run_times": ["r²SCAN+rVV10 relaxation of the starting surface in our DFT code, with other functionals' single points (80 atoms): 3,024 s on 16 vCPUs (AMD EPYC).", "r²SCAN+rVV10 relaxations of a gas in our DFT code, with other functionals' single points, 3 runs (1 to 2 atoms): 29 to 394 s each on 8 vCPUs (AMD EPYC).", "relaxations with the treatment undone, on the learned potential PET-MAD-S (1.6): 12 s on 32 vCPUs (Intel Xeon).", "r²SCAN+rVV10 relaxations of the surfaces that products leave behind, in our DFT code, with other functionals' single points, 2 runs (79 to 80 atoms): 1,570 to 2,624 s each on 32 vCPUs (AMD EPYC).", "basin hopping on the learned potentials PET-MAD-XS and PET-MAD-S (1.6), 2 runs (81 atoms): 539 to 549 s each on 16 vCPUs (AMD EPYC).", "r²SCAN+rVV10 relaxations of a coverage's candidates in our DFT code, with other functionals' single points (81 atoms): 7,368 s on 32 vCPUs (AMD EPYC).", "relaxations with a learned potential, and not DFT (81 atoms): 1 s on one shared H100."]}